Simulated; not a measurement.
{"formula": "Sr2Mg4Ga3Al", "space_group": "P-4m2", "property": "Bader charges", "method": {"name": "r²SCAN, with Bader's analysis of the density", "program": "our DFT code", "known_error": "In our tests on over 100 crystals, our DFT code's and VASP's mean charges of an element differed by 0.01 e in the median, and by about 0.3 e at most, in perchlorates, where our DFT code's match a calculation with all the electrons."}, "notes": ["Sites are numbered by element in the order of the structure's list, and are given only where an element's atoms differ by 0.05 e or more.", "A Bader charge is not an oxidation state: in a salt it's usually smaller, and in an alloy it also counts how the atoms share the space.", "Our own script averages the atoms' charges, and gives any maximum of the density on a bond between two like atoms of a non-metal or metalloid to those atoms.", "Electrons between the atoms, as in an electride, count as an atom's unless the density has a maximum there."], "values": {"mean_charges_e": {"Sr": 1.33, "Mg": 1.33, "Ga": -2.23, "Al": -1.27}, "charges_of_unlike_sites_e": {"Mg1": 1.37, "Mg2": 1.37, "Mg3": 1.29, "Ga1": -1.54, "Ga2": -2.58}, "mean_basin_volumes_Å3": {"Sr": 21.6, "Mg": 9.1, "Ga": 43.2, "Al": 35.8}}, "structure": {"cell": {"a": 4.528, "c": 11.936}, "sites": [["Sr", "2g", 0, 0.5, 0.2483], ["Mg", "1a", 0, 0, 0], ["Mg", "1b", 0.5, 0.5, 0], ["Mg", "2g", 0, 0.5, 0.6375], ["Ga", "1c", 0.5, 0.5, 0.5], ["Ga", "2g", 0, 0.5, 0.8634], ["Al", "1d", 0, 0, 0.5]], "relaxed_in": "r²SCAN", "starting_structure": "a calculated one from the Alexandria database"}, "ground_state": {"method": "r²SCAN", "program": "our DFT code", "energy_above_hull_meV_per_atom": 84, "magnetic_order": "none"}, "run_times": {"this_property": ["Our DFT code, r²SCAN single point with Bader charges (10 atoms, 384 k-points): 31 s on 4 vCPUs (AMD EPYC)."]}}